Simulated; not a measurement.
{"film": "amorphous In–Ga–Zn oxide (In:Ga:Zn = 1:3:2)", "defect": "one added H", "series": "Added H atoms in amorphous In–Ga–Zn oxide (In:Ga:Zn = 1:3:2), from site to site", "method": "Plane-wave PAW DFT in our DFT code, at the one k-point (¼, ¼, ¼) and at the film's own fixed lattice. r²SCAN found the structures, with the middle of a smooth cutoff at 330 eV in the searches and then at 540 eV. HSE06, DD-PBE0 and HISS are single points at those structures, at 510 eV. DD-PBE0 has 1/ε∞ = 0.294 of exact exchange, by the film's calculated ε∞, and HISS is a double range-separated hybrid. An even number of electrons was relaxed without spin, and then tested for a lower magnetic state in r²SCAN, but in the hybrids only at saddles with a narrow gap. \"HSE06, relaxed\" is no single point, but has each structure converged again in HSE06. At each charge DFT relaxed starting structures about the site, and for a full shell that stayed there a learned potential proposed more. The lowest form at the site was taken, which needn't be the lowest in the cell. Where hops were searched, it then settled, step by step, into any lower minimum that it reaches with its electrons kept, either over less than 0.2 eV or, if that minimum is no hop away, by a way no higher than its lowest hop. Values are for the settled form unless they say otherwise. H was searched throughout one sphere, of radius 3.5 Å about an O, so its forms lie at different places. At +1 it's a hydroxyl. At −1 it was searched as H⁻ on metal, and separately as a hydroxyl beside two electrons that metals trap within 4.2 Å of the H, and a level takes the lower of those in each method unless it says otherwise. That second search mostly began by drawing two metals together as the O between them made way. It had no learned potential, hops or settling, so how fast its form arises is unknown, and charge 0 wasn't started from it. A hop moves an O or H by over 1.5 Å to another site, or changes what an H is bonded to. It keeps any trapped electrons at every minimum and saddle on its way, and in r²SCAN has a barrier back of at least 0.15 eV. Its barrier is r²SCAN's highest saddle over the start, with no zero-point energy or correction for images. Where it has several, those within 0.1 eV of that one were tested too, and some lower ones, as where its prefactor is large. Its rate adds the waiting time over any of them that lengthens the wait by a quarter or more in some method. An untested one may still be the slowest. A rate is along that one way, and counts no time in any minimum but the start. A hop's end may fall further. A single hop may be undone, so these aren't the activation energies of diffusion. Climbing-image nudged elastic bands (NEBs) ran towards the likeliest neighbouring minima. A saddle was sought at each hump, and any that converged was relaxed down both sides, until saddles, or NEBs with no hump, joined the two ends, or a few rounds had run. The lowest hops found are given, with each sort of end in turn. Rates are from harmonic transition-state theory with quantum modes and no thermal expansion, times Skodje and Truhlar's tunnelling factor for a parabolic barrier. A prefactor is one saddle's rate divided by exp(−barrier/kT), so it includes the zero-point energy, which the barrier leaves out. Every method's rate has r²SCAN's prefactor, in which any other mode within 15 cm⁻¹ of zero counts as 15. The modes are the whole cell's, at the lower cutoff. Structures and charges are r²SCAN's. In, Ga and Zn count as bonded to O within 2.65, 2.35 and 2.5 Å, and to H within 2.45, 2.2 and 2.25. A bond to O is broken or made if it passes that by 0.15 Å on both sides. Coordinates are in Å from the O, the vacant site, the H or the middle of two H.", "film's_making": "The film is modelled by 8 cubic, periodic and stoichiometric cells of 168 atoms, with no surface and no hydrogen of their own. A learned potential cooled each from a melt, at 10 K/ps from 1,900 to 700 K, at no pressure. r²SCAN relaxed the cells to zero pressure, though a cube keeps a shear stress of about 1 GPa, and aged them: it put a vacancy (neutral, and +2) or a proton at each O, or a hydride beside each metal atom, relaxed, undid that and relaxed again, and kept any form that was over 0.04 eV lower with no O–O or metal–metal bond. A wider search can still find lower ones. A sputtered or ALD film isn't made so, and its structure may differ.", "known_errors": "At 34 sites r²SCAN's search was repeated with twice the effort and another seed. Of their 50 lowest barriers, 37 stayed within 0.05 eV. The rest moved by a median of 24%, and three several-fold, mostly as the defect began in another form. At the full cutoff and with opposite finite differences, 12 hops' r²SCAN prefactors moved by 0.08 of a decade (root mean square; 20%), but the harmonic approximation itself wasn't tested. Converged again in cells eight times as large, in r²SCAN at the lower cutoff, 61 barriers moved by 0.10 eV (root mean square; 12% of their mean), and most where the defect rearranges the film widely. Nine more had saddles whose filled level lay over r²SCAN's conduction edge or within 0.3 eV of it, and at least four of those ionised. Even with their electrons kept at the defect, the nine fell by 25% on average (17% in HSE06 at those structures), and two by over 75%. At the same structures, 31 r²SCAN barriers differed in VASP by 0.05 eV (root mean square; 6%). Against the RPA at the same structures, 36 barriers of defects with H were on average 12% lower in r²SCAN, and 7 to 8% in HSE06 and DD-PBE0, while HISS's scattered by 12%. For 24 of bare vacancies, the root mean square difference was 5% in HSE06 and DD-PBE0, 10% in r²SCAN and 14% in HISS. ", "lab_check": "We found no measurement of single hops in a film, or of H⁻'s, so only H⁺'s long-range diffusion was tested. For H⁺ in crystalline In₂O₃, HSE06's diffusivity at 450 °C was 6 times the measured one, within our bar of 30 times, but its activation energy was 44% (0.21 eV) too high, which misses our bar of 25%. In amorphous InGaZnO₄, HSE06's diffusivity (a geometric mean of eight cells) was off from four measured ones by a factor of 12 (from the logarithms' root mean square), within the bar of 30, being about 12 times too low at 100 °C and 19 times too high at 400. Its activation energy was 54% (0.44 eV) over the slope through those four, which misses the bar of 25%, and the other methods' were 46 to 68% over. The search was widened after the first comparison, in which HSE06 had a factor of 14 and 61%. The four are from one study, by way of a later paper's figure, of films rich in H whose ratio we took to be 1:1:1, and don't lie on one line: deuterium's slope up to 200 °C is 0.89 eV, and H's from 300 °C is 1.29. In crystalline ZnO, where we set no bar as measured slopes disagree, HSE06's diffusivity at 300 °C was about 85 times two measured ones, which traps may lower. Models of films' anneals and transistors' drift that were built on like calculations have missed their tests against measurements.", "cell": {"atoms": "In12 Ga36 Zn24 O96", "side_Å": 12.92, "film's_density_g/cm³": 5.48}, "site": "cell 4, site 145, an O that was chosen at random, apart from its cell's others", "charges": [{"charge": "+1", "start": {"hydrogen_is": "a hydroxyl", "hydrogen": [{"nearest_O_Å": 0.993, "next_O_Å": 1.66, "between_those_O_Å": 2.65, "nearest_O's_metals": "Ga at 1.91 Å (4 O), Ga at 1.95 Å (4 O)", "Bader_charge_e": 0.63}]}, "search": "18 relaxations at neighbouring places, 35 NEBs and 39 saddles", "hops": [{"hop": "the proton moves to another O", "saddles_on_the_way": 2, "H_moves_Å": [1.74], "film's_change": {"furthest_move": "Ga by 0.90 Å", "move_over_0.5_Å": "1 Ga and 1 O", "bonds_broken": "1 Ga–O and 1 Zn–O", "bonds_made": "1 Ga–O and 2 Zn–O"}, "saddle": {"its_unstable_mode_moves_most": "H", "hydrogen": [{"nearest_O_Å": 1.208, "next_O_Å": 1.28, "between_those_O_Å": 2.47, "nearest_O's_metals": "Ga at 1.95 Å (5 O), In at 2.18 Å (5 O), In at 2.25 Å (6 O)", "Bader_charge_e": 0.63}], "atoms_within_3.5_Å_of_the_moving_H_xyz": "H 0.00 0.00 0.00; O 1.12 0.34 -0.31; O -1.13 -0.58 0.15; Ga -0.79 -1.90 -1.18; O -1.17 2.10 -0.75; O 0.45 -1.32 -2.39; Ga 2.39 1.11 0.96; In 0.85 2.21 -1.52; Ga -0.76 2.54 1.00; In 2.29 -1.14 -1.39; O 1.07 2.61 0.84; O -0.04 -1.22 2.75; Ga -3.01 -0.32 0.29; Zn -1.07 -2.40 1.55; O -1.39 1.50 2.35; O -0.22 -3.16 -0.01", "imaginary_wavenumber_cm⁻¹": 1016}, "end": {"hydrogen_is": "a hydroxyl", "hydrogen": [{"nearest_O_Å": 0.993, "next_O_Å": 1.89, "between_those_O_Å": 2.86, "nearest_O's_metals": "Ga at 1.97 Å (5 O), In at 2.23 Å (5 O), In at 2.31 Å (6 O)", "Bader_charge_e": 0.63}]}, "end_over_the_start_eV": {"r²SCAN": 0.41, "HSE06": 0.41, "DD-PBE0": 0.41, "HISS": 0.45, "HSE06, relaxed": 0.41}, "barrier_eV": {"r²SCAN": 0.59, "HSE06": 0.62, "DD-PBE0": 0.66, "HISS": 0.77, "HSE06, relaxed": 0.62}, "barrier's_range_across_methods": {"eV": 0.18, "percent_of_their_mean": 27}, "zero-point_change_eV": -0.15, "rates": {"100 °C": {"prefactor_THz": 680.0, "log10_of_the_rate_per_second": {"r²SCAN": 6.8, "HSE06": 6.4, "DD-PBE0": 5.9, "HISS": 4.4, "HSE06, relaxed": 6.4}, "range_in_decades": 2.4, "H's_rate_over_D's": 3.2}, "250 °C": {"prefactor_THz": 210.0, "log10_of_the_rate_per_second": {"r²SCAN": 8.6, "HSE06": 8.3, "DD-PBE0": 8.0, "HISS": 6.9, "HSE06, relaxed": 8.3}, "range_in_decades": 1.7, "H's_rate_over_D's": 2.4}, "400 °C": {"prefactor_THz": 110.0, "log10_of_the_rate_per_second": {"r²SCAN": 9.6, "HSE06": 9.4, "DD-PBE0": 9.1, "HISS": 8.3, "HSE06, relaxed": 9.4}, "range_in_decades": 1.3, "H's_rate_over_D's": 2.1}}}, {"hop": "the proton moves to another O", "saddles_on_the_way": 2, "H_moves_Å": [3.93], "film's_change": {"furthest_move": "Zn by 0.72 Å", "move_over_0.5_Å": "1 Zn", "bonds_made": "2 Zn–O"}, "saddle": {"its_unstable_mode_moves_most": "H", "hydrogen": [{"nearest_O_Å": 1.087, "next_O_Å": 1.37, "between_those_O_Å": 2.42, "nearest_O's_metals": "Ga at 1.90 Å (4 O), In at 2.23 Å (5 O), Zn at 2.49 Å (5 O)", "Bader_charge_e": 0.59}], "atoms_within_3.5_Å_of_the_moving_H_xyz": "H 0.00 0.00 0.00; O -0.97 -0.44 0.21; O 1.04 0.89 0.03; Ga -1.15 1.21 1.13; Zn 1.97 -0.54 1.04; Ga 1.83 0.30 -1.53; In -0.98 -1.56 -1.72; O 0.50 -0.36 -2.56; O 0.73 -1.60 2.23; O -0.05 1.26 2.73; O 2.86 -0.96 -0.60; Zn -1.29 -1.36 2.50; O -1.45 2.98 0.78; O -2.41 0.36 2.47", "imaginary_wavenumber_cm⁻¹": 126}, "end": {"hydrogen_is": "a hydroxyl", "hydrogen": [{"nearest_O_Å": 0.978, "next_O_Å": 1.83, "between_those_O_Å": 2.76, "nearest_O's_metals": "Ga at 1.97 Å (4 O), In at 2.25 Å (5 O)", "Bader_charge_e": 0.57}]}, "end_over_the_start_eV": {"r²SCAN": 0.32, "HSE06": 0.33, "DD-PBE0": 0.32, "HISS": 0.34, "HSE06, relaxed": 0.33}, "barrier_eV": {"r²SCAN": 0.98, "HSE06": 1.01, "DD-PBE0": 1.03, "HISS": 1.11, "HSE06, relaxed": 1.01}, "barrier's_range_across_methods": {"eV": 0.13, "percent_of_their_mean": 12}, "zero-point_change_eV": -0.08, "rates": {"100 °C": {"prefactor_THz": 30.0, "log10_of_the_rate_per_second": {"r²SCAN": 0.2, "HSE06": -0.2, "DD-PBE0": -0.4, "HISS": -1.5, "HSE06, relaxed": -0.2}, "range_in_decades": 1.7, "H's_rate_over_D's": 1.8}, "250 °C": {"prefactor_THz": 16.0, "log10_of_the_rate_per_second": {"r²SCAN": 3.7, "HSE06": 3.5, "DD-PBE0": 3.3, "HISS": 2.5, "HSE06, relaxed": 3.5}, "range_in_decades": 1.2, "H's_rate_over_D's": 1.5}, "400 °C": {"prefactor_THz": 12.0, "log10_of_the_rate_per_second": {"r²SCAN": 5.7, "HSE06": 5.5, "DD-PBE0": 5.4, "HISS": 4.7, "HSE06, relaxed": 5.5}, "range_in_decades": 0.9, "H's_rate_over_D's": 1.4}}}, {"hop": "the proton moves to another O", "saddles_on_the_way": 1, "H_moves_Å": [3.79], "film's_change": {"furthest_move": "O by 0.97 Å", "move_over_0.5_Å": "2 O and 1 Zn", "bonds_broken": "1 In–O and 1 Zn–O", "bonds_made": "1 Zn–O"}, "saddle": {"its_unstable_mode_moves_most": "H", "hydrogen": [{"nearest_O_Å": 0.971, "next_O_Å": 2.46, "between_those_O_Å": 2.7, "nearest_O's_metals": "Ga at 1.90 Å (4 O), Ga at 1.91 Å (4 O)", "Bader_charge_e": 0.59}], "atoms_within_3.5_Å_of_the_moving_H_xyz": "H 0.00 0.00 0.00; O -0.74 0.51 0.36; Ga -0.91 1.71 -1.09; Ga -1.33 -0.78 1.64; O 0.90 1.92 -1.26; O 2.33 -0.79 0.42; O -0.29 -2.21 1.15; O -1.67 -1.52 -1.39; Ga 2.39 0.25 -1.12; O 1.25 -0.35 -2.42; Ga 1.53 -2.23 1.29; O 1.32 1.91 2.00; Zn 1.81 2.76 0.24; O -1.35 1.19 -2.79; O -0.84 -0.08 3.25; O -3.03 -1.13 1.13; Zn -1.11 -3.22 -0.35", "imaginary_wavenumber_cm⁻¹": 312}, "end": {"hydrogen_is": "a hydroxyl", "hydrogen": [{"nearest_O_Å": 1.019, "next_O_Å": 1.57, "between_those_O_Å": 2.57, "nearest_O's_metals": "Ga at 1.87 Å (4 O), Ga at 1.87 Å (4 O)", "Bader_charge_e": 0.64}]}, "end_over_the_start_eV": {"r²SCAN": 0.84, "HSE06": 0.88, "DD-PBE0": 0.91, "HISS": 0.99, "HSE06, relaxed": 0.88}, "barrier_eV": {"r²SCAN": 1.19, "HSE06": 1.25, "DD-PBE0": 1.28, "HISS": 1.36, "HSE06, relaxed": 1.25}, "barrier's_range_across_methods": {"eV": 0.17, "percent_of_their_mean": 13}, "zero-point_change_eV": -0.04, "rates": {"100 °C": {"prefactor_THz": 71.0, "log10_of_the_rate_per_second": {"r²SCAN": -2.3, "HSE06": -3.1, "DD-PBE0": -3.4, "HISS": -4.5, "HSE06, relaxed": -3.1}, "range_in_decades": 2.3, "H's_rate_over_D's": 1.2}, "250 °C": {"prefactor_THz": 69.0, "log10_of_the_rate_per_second": {"r²SCAN": 2.3, "HSE06": 1.8, "DD-PBE0": 1.5, "HISS": 0.7, "HSE06, relaxed": 1.8}, "range_in_decades": 1.6, "H's_rate_over_D's": 1.2}, "400 °C": {"prefactor_THz": 71.0, "log10_of_the_rate_per_second": {"r²SCAN": 4.9, "HSE06": 4.5, "DD-PBE0": 4.3, "HISS": 3.7, "HSE06, relaxed": 4.5}, "range_in_decades": 1.2, "H's_rate_over_D's": 1.2}}}]}, {"charge": "−1", "start": {"hydrogen_is": "H on metal", "hydrogen": [{"nearest_O_Å": 2.399, "its_metals": "Zn at 1.76 Å (3 O), In at 1.83 Å (5 O)", "Bader_charge_e": -0.45}]}, "search": "22 relaxations at neighbouring places, 19 NEBs and 23 saddles", "hops": [{"hop": "H moves among the metals", "saddles_on_the_way": 1, "H_moves_Å": [1.72], "film's_change": {"furthest_move": "O by 1.18 Å", "move_over_0.5_Å": "2 O", "bonds_broken": "1 In–O and 1 Ga–O", "bonds_made": "1 Zn–O"}, "saddle": {"its_unstable_mode_moves_most": "H", "hydrogen": [{"nearest_O_Å": 2.637, "its_metals": "Ga at 2.03 Å (4 O), In at 2.06 Å (4 O)", "Bader_charge_e": -0.49}], "atoms_within_3.5_Å_of_the_moving_H_xyz": "H 0.00 0.00 0.00; Ga 0.15 0.27 2.00; In 0.58 0.44 -1.92; Zn 1.83 -1.80 0.44; O 2.21 -0.69 -1.27; O 0.88 1.93 1.60; O -0.20 2.30 -1.34; O 0.62 -1.51 2.13; Zn -2.56 -0.72 0.73; O -1.70 0.31 2.17; O -2.17 -1.52 -0.96; Ga 0.82 2.93 0.05; Ga -2.60 0.05 -1.88; O -3.07 0.97 -0.35; O 0.57 -3.23 -0.30; O 2.38 2.21 -0.90; O -1.27 0.47 -3.08; O 3.13 -0.39 1.18; Zn -1.07 -2.93 -1.46", "imaginary_wavenumber_cm⁻¹": 142}, "end": {"hydrogen_is": "H on metal", "hydrogen": [{"nearest_O_Å": 2.516, "its_metals": "Ga at 1.65 Å (4 O)", "Bader_charge_e": -0.48}]}, "end_over_the_start_eV": {"r²SCAN": 0.01, "HSE06": -0.05, "DD-PBE0": -0.08, "HISS": -0.16, "HSE06, relaxed": -0.05}, "barrier_eV": {"r²SCAN": 0.39, "HSE06": 0.37, "DD-PBE0": 0.38, "HISS": 0.41, "HSE06, relaxed": 0.36}, "barrier's_range_across_methods": {"eV": 0.06, "percent_of_their_mean": 15}, "zero-point_change_eV": -0.06, "rates": {"100 °C": {"prefactor_THz": 110.0, "log10_of_the_rate_per_second": {"r²SCAN": 8.7, "HSE06": 9.0, "DD-PBE0": 8.9, "HISS": 8.5, "HSE06, relaxed": 9.2}, "range_in_decades": 0.8, "H's_rate_over_D's": 1.5}, "250 °C": {"prefactor_THz": 76.0, "log10_of_the_rate_per_second": {"r²SCAN": 10.1, "HSE06": 10.3, "DD-PBE0": 10.2, "HISS": 9.9, "HSE06, relaxed": 10.4}, "range_in_decades": 0.5, "H's_rate_over_D's": 1.3}, "400 °C": {"prefactor_THz": 65.0, "log10_of_the_rate_per_second": {"r²SCAN": 10.9, "HSE06": 11.0, "DD-PBE0": 11.0, "HISS": 10.7, "HSE06, relaxed": 11.1}, "range_in_decades": 0.4, "H's_rate_over_D's": 1.2}}}, {"hop": "from H on metal to a hydroxyl", "saddles_on_the_way": 1, "H_moves_Å": [4.08], "film's_change": {"furthest_move": "O by 1.03 Å", "move_over_0.5_Å": "1 O and 1 Zn", "bonds_broken": "2 In–O and 1 Zn–O", "bonds_made": "1 In–O"}, "saddle": {"its_unstable_mode_moves_most": "H", "hydrogen": [{"nearest_O_Å": 1.456, "its_metals": "In at 1.86 Å (4 O), Zn at 2.08 Å (3 O)", "Bader_charge_e": -0.07}], "atoms_within_3.5_Å_of_the_moving_H_xyz": "H 0.00 0.00 0.00; O 1.40 0.03 0.40; In -0.86 1.11 -1.22; Zn -1.53 -1.40 -0.18; Zn 1.88 -0.91 -1.18; Zn 0.79 -1.03 2.08; O -0.51 -2.43 1.16; Ga 2.28 1.62 1.25; O -0.65 -0.36 -3.02; O -3.15 -0.53 0.37; O -1.37 2.95 -0.15; O 0.53 2.23 -2.32; O 1.22 3.02 0.45; O 1.68 -2.73 -0.92; O 1.82 0.58 2.80", "imaginary_wavenumber_cm⁻¹": 1125}, "end": {"hydrogen_is": "a hydroxyl", "hydrogen": [{"nearest_O_Å": 0.969, "next_O_Å": 2.49, "between_those_O_Å": 2.68, "nearest_O's_metals": "Zn at 2.15 Å (4 O), Ga at 2.18 Å (5 O), In at 2.34 Å (6 O)", "Bader_charge_e": 0.56}], "trapped_electrons": {"of_the_highest_filled_level": "In with 3 O has 27% (and gains 0.80 e), Zn with 3 O has 15% (and gains 0.27 e)", "closest_of_those_metals": "In–Zn at 2.66 Å, against 3.10 in the perfect film"}}, "end_over_the_start_eV": {"r²SCAN": -0.4, "HSE06": -0.5, "DD-PBE0": -0.49, "HISS": -0.49, "HSE06, relaxed": -0.5}, "barrier_eV": {"r²SCAN": 1.07, "HSE06": 1.05, "DD-PBE0": 1.06, "HISS": 1.1, "HSE06, relaxed": 1.05}, "barrier's_range_across_methods": {"eV": 0.05, "percent_of_their_mean": 5}, "zero-point_change_eV": -0.05, "rates": {"100 °C": {"prefactor_THz": 120.0, "log10_of_the_rate_per_second": {"r²SCAN": -0.4, "HSE06": -0.1, "DD-PBE0": -0.3, "HISS": -0.8, "HSE06, relaxed": -0.1}, "range_in_decades": 0.7, "H's_rate_over_D's": 3.1}, "250 °C": {"prefactor_THz": 57.0, "log10_of_the_rate_per_second": {"r²SCAN": 3.4, "HSE06": 3.7, "DD-PBE0": 3.5, "HISS": 3.2, "HSE06, relaxed": 3.7}, "range_in_decades": 0.5, "H's_rate_over_D's": 2.0}, "400 °C": {"prefactor_THz": 43.0, "log10_of_the_rate_per_second": {"r²SCAN": 5.6, "HSE06": 5.8, "DD-PBE0": 5.7, "HISS": 5.4, "HSE06, relaxed": 5.8}, "range_in_decades": 0.4, "H's_rate_over_D's": 1.7}}}]}], "note_on_the_runs": "A run of rough relaxations has up to four, with the time of all and the steps of the longest.", "run_times": ["rough r²SCAN relaxations of a search, in our DFT code, 11 runs (169 atoms): 146 to 558 s each on 8 vCPUs (AMD EPYC, Intel Xeon).", "rough r²SCAN bands, with their saddles and descents, in our DFT code, 54 runs (169 atoms): 142 to 2,414 s each on 8 vCPUs (AMD EPYC, Intel Xeon).", "r²SCAN saddle search and single point, in our DFT code, 5 runs (169 atoms): 228 to 342 s each on 8 vCPUs (AMD EPYC).", "single points in HSE06, DD-PBE0, HISS, with the search for lower states, in our DFT code, 10 runs (169 atoms): 37 to 69 s each on one H200.", "HSE06 saddle search and single point, in our DFT code, 4 runs (169 atoms): 27 to 42 s each on one H200.", "r²SCAN relaxation and single point, in our DFT code, 5 runs (169 atoms): 164 to 287 s each on 8 vCPUs (AMD EPYC).", "HSE06 relaxation and single point, in our DFT code, 5 runs (169 atoms): 22 to 33 s each on one H200.", "the whole cell's rough r²SCAN force constants, by finite differences, in our DFT code, 7 runs (169 atoms): 161 to 200 s each on one H200.", "HSE06 saddle search and single point, in our DFT code (169 atoms): 46 s on one H100.", "the whole cell's rough r²SCAN force constants, by finite differences, in our DFT code (169 atoms): 196 s on one H100.", "single points in r²SCAN, HSE06, DD-PBE0, HISS, with the search for lower states, in our DFT code, 2 runs (169 atoms): 55 to 73 s each on one H100."]}